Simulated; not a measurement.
{"formula": "Ga2V2O7", "space_group": "C2/c", "property": "electronic permittivity and Born charges", "method": {"name": "HSE06 perturbation theory, with the ions held, on the structure from r²SCAN+U (U = 1 eV on V), in its magnetic order", "program": "dft", "known_error": "In our tests of HSE06 on 15 magnetic insulators, beside four in which it gave no value or didn't finish, the electronic permittivity was typically 6% from the measured one, and no crystal's mean error was much over 10%, except in two compounds of Eu, whose values were 20 and 51% too high."}, "notes": ["The indices and the reflectance, at normal incidence, hold well below the gap and above the vibrations, and the polarisability is by Clausius and Mossotti's relation. A single permittivity is a mean over directions, and the single index and the reflectance follow from the mean electronic permittivity. The principal indices are listed lowest first, and the birefringence is their spread.", "Tensors have x along a and y in the plane of a and b, and a Born tensor is that of the atom at its site's listed position, with a row for each direction of the field. An element's sites are numbered in the structure's order.", "The structure's stability wasn't tested in HSE06.", "The remaining notes are on the crystal's structure and ground state.", "r²SCAN+U can choose the wrong magnetic order, or give one to a crystal that really has none.", "A U can give moments to a compound with one d electron that really has none, as it does the metal SrVO₃, and VO₂, whose ions really pair."], "caution": "Some of these results are doubtful; see the notes after them.", "structure": {"cell": {"a": 6.426, "b": 8.319, "c": 10.155, "beta": 105.02}, "sites": [["Ga", "8f", 0.0394, 0.1777, 0.4899], ["V", "8f", 0.2394, 0.4756, 0.1973], ["O", "4e", 0, 0.4998, 0.25], ["O", "8f", 0.053, 0.0263, 0.6313], ["O", "8f", 0.1882, 0.2969, 0.1085], ["O", "8f", 0.2231, 0.3423, 0.5915]], "relaxed_in": "r²SCAN+U (U = 1 eV on V)", "starting_structure": "a calculated one from the Alexandria database"}, "values": {"electronic_permittivity": 4.48, "refractive_index": 2.12, "principal_refractive_indices": [2.026, 2.027, 2.287], "birefringence": 0.261, "reflectance_below_the_gap": 0.128, "electronic_polarisability_Å3_per_formula_unit": 16.8, "electronic_permittivity_tensor": [[4.92, 0, -0.5], [0, 4.11, 0], [-0.5, 0, 4.42]], "born_charges_e": [{"site": "Ga", "mean": 3.54, "tensor": [[2.87, 0.27, -0.19], [-0.29, 3.77, 0.06], [0.19, -0.08, 3.97]]}, {"site": "V", "mean": 4.48, "tensor": [[4.36, -0.49, -0.47], [-0.14, 4.31, 0.27], [-0.3, 0.75, 4.78]]}, {"site": "O1", "mean": -1.85, "tensor": [[-3.44, 0, 0.83], [0, -0.94, 0], [1.18, 0, -1.16]]}, {"site": "O2", "mean": -2.45, "tensor": [[-2.46, -0.34, -0.93], [-0.11, -1.68, -0.04], [-0.41, 0.29, -3.22]]}, {"site": "O3", "mean": -2.3, "tensor": [[-1.28, 0.54, 0.52], [-0.45, -3.08, -1.28], [-0.24, -1.83, -2.53]]}, {"site": "O4", "mean": -2.35, "tensor": [[-1.76, 0.39, 0.65], [0.08, -2.85, -1.26], [0.17, -1.27, -2.43]]}]}, "ground_state": {"method": "r²SCAN+U", "program": "dft", "energy_above_hull_meV_per_atom": 77, "magnetic_order": "ferromagnetic", "kind_of_order_is_decided_in_this_method": false}, "notes_on_the_results": {"notes": ["For one entry of the Born tensor of the site O1, r²SCAN+U gives 1.12 e and HSE06 gives −3.44 e. So large a difference is rare in our runs, and either calculation's Born charges may be far off, as may any figure that rests on them.", "Where the gap without exact exchange is narrow or closed, as it is here, HSE06's electronic permittivity can be far off.", "The remaining notes are on the crystal's structure and ground state.", "The magnetic order is undecided, since the lowest states are too close to rank with confidence.", "The gap depends on the order: in r²SCAN+U and on the same k-points, another state, with opposed spins and no net moment, has a gap that is 0.25 eV wider."]}, "run_times": {"this_property": ["HSE06 single point (22 atoms, 32 k-points, spin-polarised): 4.7 min on 16 vCPUs (AMD EPYC).", "HSE06 DFPT permittivity and Born charges with their ground state (22 atoms, 32 k-points, spin-polarised): 51 min on 32 vCPUs (AMD EPYC).", "Together these used 28 vCPU-hours."]}}